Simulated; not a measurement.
{"fragment": "C2H4", "formula": "C2H4", "face": "Ir(111)", "about": "Part of a network of reactions for the thermal atomic layer deposition of Ir on itself. The slab was cut from the crystal at rev-vdW-DF2's lattice (a = 3.859 Å), and is 11.1 Å thick, with its lowest 67% of atoms held. In rev-vdW-DF2's tests of this slab with Cl, CO and an adatom, a finer k-mesh than the energies' moved an energy of adsorption by up to 0.02 eV (1.0%), a wider cell (where the site was the same) by 0.05 eV (2.3%), and more held layers by 0.06 eV (2.9%), where the percentages are of those energies' mean size.", "method": "Plane-wave PAW DFT. rev-vdW-DF2 made the structures and vibrations, from starts that learned potentials proposed, and r²SCAN+rVV10, optB88-vdW and RPBE are single points on those structures. optB88-vdW is close kin to rev-vdW-DF2, so their agreement shows little, and RPBE has no dispersion, so it binds large fragments too weakly. A star marks what is adsorbed. Each fragment is alone in its cell on a clean face, where a film that grows is crowded and rough. Energies are electronic, with no zero-point energy unless they say so. The slab is Ir96, with its lowest 64 atoms held, in a cell of 1.03 nm² by 27.5 Å, with a dipole correction. Its k-mesh is 2×2 shifted for structures and 3×3 shifted for energies, which are extrapolated from a Gaussian smearing of 0.2 eV. Each energy had a search for lower electronic states. rev-vdW-DF2's also tested for a magnet, and the other methods have spin only where it found one. Free molecules and solids were relaxed in rev-vdW-DF2 too, in cells and meshes of their own, and each method has one cutoff for them and the slab. Atoms count as bonded within 1.22 times the sum of their covalent radii plus 0.1 Å, and hollows of different stacking aren't told apart. Wavenumbers are with the slab held still, so by the reduced mass the stretch of a bond to one of its atoms is too low, by up to about half where that atom is much the lighter.", "search": "The learned potential PET-MAD relaxed 40 starts, which were made by docking it at random sites. It then tried 16 changes to the lowest. Another learned potential relaxed 96 more starts. DFT relaxed 3 of the proposed structures.", "known_errors": ["Against 9 binding energies of H, O and small molecules on Ru, Rh and Ir, derived from measurements, the mean absolute error was 0.33 eV (29% of the mean size) in rev-vdW-DF2, 0.49 (43%) in r²SCAN+rVV10, 0.33 (29%) in optB88-vdW and 0.29 (25%) in RPBE. In rev-vdW-DF2, all of them were too strong. RPBE's error is mostly that of NH₃ and two alkanes, which it binds too weakly or not at all. In rev-vdW-DF2, 7 differences between them of over 0.2 eV (0.61 on average) were 25% off, and 100% had the right sign. So rev-vdW-DF2 missed our pass mark (0.2 eV and 25%, with differences under 50% off and 85% right in sign). Trends between faces are barely tested. No measured case had a halogen, a precursor or a large ligand, or was on Mo or a compound.", "A random 75 early fragments were searched again, about three times as hard and from another seed. In rev-vdW-DF2 that found a state over 0.1 eV lower (3% of a mean formation energy) in 6 of them, by at most 0.8 eV. The larger ones among them had had about 50 to 65 starts on PET-MAD, where later ones have 112."], "adsorption_energy_eV": {"reaction": "C2H4(g) → C2H4*", "rev-vdW-DF2": -1.39, "r²SCAN+rVV10": -1.6, "optB88-vdW": -1.35, "RPBE": -0.61, "range": "0.99 eV, 80% of their mean size (0.25 eV without RPBE)", "signs": "agree"}, "formation_energy_eV": {"reaction": "2 CH4(g) → C2H4* + 2 H2(g)", "rev-vdW-DF2": 0.97, "r²SCAN+rVV10": 1.02, "optB88-vdW": 0.97, "RPBE": 1.82, "range": "0.85 eV, 71% of their mean size (0.05 eV without RPBE)", "signs": "agree"}, "desorption": {"about": "Whole, by detailed balance with an ideal gas, assuming that every collision sticks with no barrier, on 15 sites a nm². It may react sooner. The adsorbate's atoms vibrate harmonically on a rigid slab, with imaginary modes and those under 50 cm⁻¹ raised to that, which understates the entropy of what is loosely bound.", "°C": [200, 300, 400], "rev-vdW-DF2_zero_point_change_on_adsorbing_eV": 0.06, "free_energy_of_adsorption_at_10_Pa_eV": {"rev-vdW-DF2": [-0.14, 0.11, 0.36], "r²SCAN+rVV10": [-0.35, -0.1, 0.15], "optB88-vdW": [-0.1, 0.15, 0.4], "RPBE": [0.64, 0.89, 1.14]}, "log10_rate_constant_per_s": {"rev-vdW-DF2": [2.7, 5.1, 6.8], "r²SCAN+rVV10": [0.4, 3.2, 5.2], "optB88-vdW": [3.1, 5.5, 7.1], "RPBE": [11.0, 12.0, 12.7], "range": [10.6, 8.8, 7.5], "range_without_RPBE": [2.7, 2.3, 1.9]}}, "in_rev-vdW-DF2": {"bonded": "C to 1 Ir (×2)", "bonds_to_the_slab_Å": {"C1–Ir(s)": [2.15], "C4–Ir(s)": [2.15]}, "own_bonds_Å": {"C1–H2": 1.1, "C1–H3": 1.1, "C1–C4": 1.5, "C4–H5": 1.1, "C4–H6": 1.1}, "bader_charge_e": -0.1, "bader_charges_e": {"C1": -0.11, "H2": 0.03, "H3": 0.03, "C4": -0.11, "H5": 0.03, "H6": 0.03}, "work_function_eV": {"clean": 5.75, "with_it": 5.33}, "d_band_centre_of_the_bonded_atoms_when_clean_eV": -2.13, "largest_move_of_a_slab_atom_Å": 0.11, "wavenumbers_cm-1": "119 127 175 428 520 624 736 924 973 1029 1044 1174 1384 1404 2952 2960 3010 3033", "poses_and_their_eV_above_it_on_the_structures_mesh": [["C to 1 Ir (×2)", 0.0], ["C to 1 Ir (×2)", 0.1], ["C to 1 Ir (×2)", 0.11]], "structure_Å": "C1 0.00 0.00 2.17; H2 1.01 0.07 2.60; H3 -0.55 -0.85 2.60; C4 -0.76 1.29 2.17; H5 -0.21 2.13 2.61; H6 -1.77 1.22 2.59; Ir(s) 0.29 -0.53 0.11; Ir(s) -1.07 1.82 0.11"}, "run_times": ["a search for a fragment's poses with the learned potential PET-MAD (102 atoms): 135 s on 16 vCPUs (AMD EPYC).", "relaxations with a learned potential, and not DFT (102 atoms): 9 s on one shared H100.", "rev-vdW-DF2 relaxation of a slab, 4 runs (96 to 102 atoms): 58 to 127 s each on 16 vCPUs (AMD EPYC).", "rev-vdW-DF2 single point on a slab, with a search for lower electronic states, 3 runs (96 to 102 atoms): 30 to 462 s each on 16 vCPUs (AMD EPYC).", "r²SCAN+rVV10 single point on a slab, with a search for lower electronic states, 2 runs (96 to 102 atoms): 206 to 340 s each on 16 vCPUs (AMD EPYC).", "optB88-vdW single point on a slab, with a search for lower electronic states, 2 runs (96 to 102 atoms): 52 to 88 s each on 16 vCPUs (AMD EPYC).", "RPBE single point on a slab, with a search for lower electronic states, 2 runs (96 to 102 atoms): 39 to 122 s each on 16 vCPUs (AMD EPYC, Intel Xeon).", "rev-vdW-DF2 force constants of an adsorbate by finite differences in the DFT code (102 atoms): 912 s on 16 vCPUs (AMD EPYC)."]}